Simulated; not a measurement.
{"formula": "LaIrAl4", "space_group": "Cmcm", "property": "Mössbauer parameters", "of": {"nucleus": "193Ir"}, "method": {"name": "r²SCAN", "program": "dft", "known_error": "These runs use's own PAW data, which differ from the ground state's."}, "notes": ["Spin–orbit coupling is left out, which can move the gradients at and beside Ir. In our tests it moved some heavy elements' by next to nothing, and Bi's in Bi₂Se₃ by over half."], "values": {"sites": {"Ir": {"isomer_shift_mm_per_s": 1.15, "quadrupole_splitting_mm_per_s": 1.42, "Vzz_1e21_V_per_m2": 9.01, "asymmetry": 0.39, "Vzz_axis": "along c"}}}, "structure": {"cell": {"a": 4.24, "b": 16.305, "c": 6.772}, "sites": [["La", "4c", 0, 0.3842, 0.25], ["Ir", "4c", 0, 0.7231, 0.25], ["Al", "4a", 0, 0, 0], ["Al", "4c", 0, 0.5754, 0.25], ["Al", "8f", 0, 0.1916, 0.055]], "relaxed_in": "r²SCAN", "starting_structure": "a calculated one from the Alexandria database"}, "ground_state": {"method": "r²SCAN", "program": "dft", "energy_above_hull_meV_per_atom": 69, "magnetic_order": "none"}, "notes_on_the_results": {"notes": ["The parameters are for atoms at rest. Velocities are for the γ ray of 73 keV. The splitting has the sign of eQVzz, for the ground level's tabulated quadrupole moment Q of +751 mb (Stone, IAEA, INDC(NDS)-0833, 2021).", "By Löwdin's projections in the DFT code, Ir's d orbitals hold 8.23 electrons, and dxy + dx²−y² − (dxz + dyz)/2 − dz² is −0.02, with z along the axis of Vzz. These counts move charge from anions to cations, so they compare only between sites with like neighbours, and to about 0.03 electron. A positive imbalance makes Vzz more positive, but uneven p orbitals, which aren't counted, often outweigh it.", "The isomer shift is against Ir metal, from the density at the nucleus by a straight line that is fitted to the measured shifts of 7 sites. So few sites make the known error itself unsure, and five of them are complex ions, which we calculated in salts of our own choice.", "The remaining notes are on the crystal's structure and ground state.", "Another structure of this formula, one built by analogy with a form of LaCoAl₄, in space group Pmma, lies 24 meV per atom below the crystal."]}, "run_times": {"this_property": ["r²SCAN single point with electric field gradients (12 atoms, 864 k-points): 26 s on 4 vCPUs (Intel Xeon).", "r²SCAN single point with electric field gradients on a coarser k-mesh as a check (12 atoms, 360 k-points): 52 s on 4 vCPUs (Intel Xeon).", "r²SCAN single point (12 atoms, 360 k-points): 32 s on 4 vCPUs (Intel Xeon).", "Together these used 7.3 vCPU-minutes."]}}